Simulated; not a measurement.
{"formula": "Mn6ZnP4", "space_group": "P-6m2", "property": "electric field gradients and quadrupole couplings", "method": {"name": "r²SCAN", "program": "dft", "known_error": "In our tests on 74 crystals, none a known magnet or with a U, 83 quadrupole couplings lay typically 10% from the measured ones, but small ones can be far off, and in four salts with nearly degenerate d orbitals Fe's Mössbauer splittings were mostly 1.6 to 3 times too large."}, "notes": ["The gradients are for atoms at rest. Vzz is the tensor's principal value of largest size. A coupling is the size of eQVzz/h, for the isotope's tabulated quadrupole moment Q (Stone, IAEA, INDC(NDS)-0833, 2021). A site's number counts its element's sites in the structure's order.", "The remaining notes are on the crystal's structure and ground state.", "r²SCAN can give a metal moments that are too large, or that the real one lacks, and can choose the wrong order.", "r²SCAN's large moments on Mn made several metals' volumes over 5% too large in our tests."], "caution": "Some of these results are doubtful; see the notes after them.", "values": {"sites": {"Mn1": {"Vzz_1e21_V_per_m2": -4.27, "asymmetry": 0.15, "Vzz_axis": "at right angles to c", "isotope": "55Mn", "quadrupole_coupling_size_MHz": 34.1, "highest_NQR_line_MHz": 10.2}, "Mn2": {"Vzz_1e21_V_per_m2": 2.98, "asymmetry": 0.67, "isotope": "55Mn", "quadrupole_coupling_size_MHz": 23.7, "highest_NQR_line_MHz": 6.63}, "Zn": {"Vzz_1e21_V_per_m2": 0.54, "asymmetry": 0.64, "isotope": "67Zn", "quadrupole_coupling_size_MHz": 1.58, "highest_NQR_line_MHz": 0.444}, "P1": {"Vzz_1e21_V_per_m2": -2.87, "asymmetry": 0.22}, "P2": {"Vzz_1e21_V_per_m2": -4.16, "asymmetry": 0.21}}}, "structure": {"cell": {"a": 7.073, "c": 3.405}, "sites": [["Mn", "3j", 0.5395, 0.4605, 0], ["Mn", "3k", 0.1971, 0.8029, 0.5], ["Zn", "1a", 0, 0, 0], ["P", "1c", "1/3", "2/3", 0], ["P", "3k", 0.8223, 0.1777, 0.5]], "relaxed_in": "r²SCAN", "starting_structure": "a calculated one from the Alexandria database"}, "ground_state": {"method": "r²SCAN", "program": "dft", "energy_above_hull_meV_per_atom": 63, "magnetic_order": "antiferromagnetic"}, "notes_on_the_results": {"notes": ["By Löwdin's projections, Mn1's d orbitals hold 5.77 electrons, and dxy + dx²−y² − (dxz + dyz)/2 − dz² is −0.21, with z along the axis of Vzz; Mn2's d orbitals hold 5.92 electrons, and dxy + dx²−y² − (dxz + dyz)/2 − dz² is +0.04, with z along the axis of Vzz. These counts move charge from anions to cations, so they compare only between sites with like neighbours, and to about 0.03 electron. A positive imbalance makes Vzz more positive, but uneven p orbitals, which aren't counted, often outweigh it.", "At Zn, P1 and P2, a coarser mesh of k-points may change the gradient by up to a quarter, or by 0.04 × 10²¹ V/m² where it is small.", "The gradients are those of the magnetic state, whose order, uneven filling of the orbitals or slight distortion can give a site a gradient or an asymmetry that the structure's symmetry forbids. Where it makes a site's atoms differ, the largest is given. Vzz runs from −4.27 to −3.50 at Mn1, from −2.44 to +2.98 at Mn2 and from −4.16 to −3.11 at P2. An NQR line leaves out the hyperfine field of that order, which would split it.", "The remaining notes are on the crystal's structure and ground state.", "A non-collinear magnetic order, of which none was calculated, is likely to be lower.", "In its magnetic order, a distortion strains the crystal by up to 0.3% and shifts atoms by up to 0.05 Å, which is averaged out in the structure that is given."]}, "run_times": {"this_property": ["r²SCAN single point with electric field gradients, 2 runs (22 atoms, spin-polarised): 1.9 min (300 k-points) and 2.8 min (672 k-points) on 16 vCPUs (AMD EPYC).", "r²SCAN single point (22 atoms, 300 k-points, spin-polarised): 1.8 min on 16 vCPUs (AMD EPYC).", "Together these used 1.7 vCPU-hours."]}}